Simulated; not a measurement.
{"formula": "C16H16ClNO2S2", "space_group": "Pc", "property": "orbital make-up of the electronic states", "method": {"name": "r²SCAN+rVV10, with Löwdin's projections of the states", "program": "our DFT code", "known_error": "In our tests on 61 crystals, our DFT code and VASP agreed within 0.05 eV on a centre and 1 point on a share nine times in ten, but another choice of orbitals often changes a share by 10 to 60% of itself, and typically moves a centre by 0.1 eV, or by 0.3 for an early metal's d and 0.7 for a metal's p."}, "notes": ["Our DFT code projects the states on free atoms' orbitals, made orthogonal by Löwdin's method, and our own script averages over energy, so counts and shares are approximate.", "A shell's centre is the mean energy of the middle 80% of its filled states, over all its element's atoms, and its marks are the means around their 10% and 90% points. Its count includes its share of the bonds, so a formally empty shell has one too.", "Energies are from the valence-band top, and states are counted down to −12 eV. A shell may have gaps between its marks, so its centre is a mean and needn't be a level. Weight in a distant band can pull a mark far out, and the centre too.", "The shares of the highest filled and the lowest empty state are means over any states that are degenerate with them. Those within 0.3 eV can differ, since a flatter band nearby can outweigh that state.", "The rest of the states lies in shells that aren't named, such as most elements' outer s, or in no orbital, as between the atoms.", "The remaining notes are on the crystal's structure and ground state.", "In a crystal of molecules, the gap in r²SCAN+rVV10 was typically 35 to 45% narrower than by G₀W₀ in our tests."], "caution": "Some of these results are doubtful; see the notes after them.", "values": {"filled_shells": {"C 2p": {"electrons_per_atom": 2.7, "centre_eV": -5.41, "lower_mark_eV": -9.3, "upper_mark_eV": -2.1}, "H 1s": {"electrons_per_atom": 0.7, "centre_eV": -5.65, "lower_mark_eV": -9.8, "upper_mark_eV": -2.8}, "O 2p": {"electrons_per_atom": 4.2, "centre_eV": -4.64, "lower_mark_eV": -8.0, "upper_mark_eV": -1.7}, "N 2p": {"electrons_per_atom": 3.1, "centre_eV": -5.23, "lower_mark_eV": -10.1, "upper_mark_eV": -0.4}, "S 3p": {"electrons_per_atom": 4.1, "centre_eV": -2.08, "lower_mark_eV": -6.3, "upper_mark_eV": 0.0}, "Cl 3p": {"electrons_per_atom": 5.0, "centre_eV": -3.81, "lower_mark_eV": -7.1, "upper_mark_eV": -2.1}}, "shares_within_0.3_eV_of_the_valence_band_top_percent": {"S 3p": 84, "C 2p": 7, "N 2p": 5, "H 1s": 1, "O 2p": 1, "Cl 3p": 1, "the rest": 2}, "shares_within_0.3_eV_of_the_conduction_band_bottom_percent": {"C 2p": 77, "O 2p": 14, "S 3p": 3, "Cl 3p": 2, "H 1s": 1, "the rest": 3}, "shares_of_the_highest_filled_state_percent": {"S 3p": 85, "C 2p": 7, "N 2p": 2, "Cl 3p": 1, "O 2p": 1, "H 1s": 1, "the rest": 3}, "shares_of_the_lowest_empty_state_percent": {"C 2p": 77, "O 2p": 14, "S 3p": 3, "H 1s": 2, "Cl 3p": 2, "the rest": 3}}, "structure": {"cell": {"a": 4.76, "b": 11.261, "c": 13.855, "beta": 90.58}, "sites": [["C", "2a", 0, -0.003, 0], ["C", "2a", -0.0109, 0.4469, 0.2372], ["C", "2a", -0.0001, 0.1342, 0.4725], ["C", "2a", 0.0576, 0.4661, 0.0665], ["C", "2a", 0.0452, 0.0718, 0.2993], ["C", "2a", 0.1302, 0.4981, 0.6607], ["C", "2a", 0.1578, 0.1532, 0.3784], ["C", "2a", 0.2266, 0.1319, 0.7875], ["C", "2a", 0.3481, 0.4101, 0.6719], ["C", "2a", 0.4184, 0.4137, 0.4972], ["C", "2a", 0.4403, 0.3671, 0.7694], ["C", "2a", 0.4825, 0.3705, 0.5921], ["C", "2a", 0.7216, 0.3291, 0.1257], ["C", "2a", 0.7877, 0.3608, 0.2205], ["C", "2a", 0.8508, 0.3819, 0.0479], ["C", "2a", 0.8929, 0.0741, 0.9168], ["H", "2a", 0.0394, 0.4709, 0.3112], ["H", "2a", 0.0947, 0.186, 0.5311], ["H", "2a", 0.1412, 0.2453, 0.3543], ["H", "2a", 0.2142, 0.0244, 0.0191], ["H", "2a", 0.1624, 0.0806, 0.2328], ["H", "2a", 0.382, 0.1349, 0.3894], ["H", "2a", 0.477, 0.4424, 0.818], ["H", "2a", 0.6327, 0.3152, 0.7639], ["H", "2a", 0.6503, 0.3061, 0.5974], ["H", "2a", 0.68, 0.3197, 0.2802], ["H", "2a", 0.6742, 0.0525, 0.8986], ["H", "2a", 0.7833, 0.1656, 0.4634], ["H", "2a", 0.7983, 0.3586, 0.9741], ["H", "2a", 0.8697, 0.0128, 0.0633], ["H", "2a", 0.8227, 0.0903, 0.2841], ["H", "2a", 0.9005, 0.1676, 0.9363], ["O", "2a", 0.1915, 0.49, 0.488], ["O", "2a", 0.5435, 0.3908, 0.4235], ["N", "2a", 0.0606, 0.0524, 0.8306], ["S", "2a", 0.1865, 0.2788, 0.8345], ["S", "2a", 0.4536, 0.1007, 0.7002], ["Cl", "2a", 0.4746, 0.219, 0.1054]], "relaxed_in": "r²SCAN+rVV10", "starting_structure": "a measured one from the Crystallography Open Database"}, "ground_state": {"method": "r²SCAN+rVV10", "program": "our DFT code", "energy_above_hull_meV_per_atom": 203, "magnetic_order": "none"}, "notes_on_the_results": {"notes": ["What a shell has below the lowest energy that is counted, as in the 2s bands of N, O and F, is left out, so its count can be short. That limit may run through a band here, so the marks and centres of N 2p may depend on it.", "The remaining notes are on the crystal's structure and ground state.", "Its volume ends 7% smaller than in the measured structure from which it began. The calculation leaves out thermal and zero-point expansion."]}, "run_times": {"this_property": ["Our DFT code, r²SCAN+rVV10 single point with density of states (76 atoms, 54 k-points, 240-point k-mesh for the density of states): 4.7 min on 16 vCPUs (AMD EPYC)."]}}